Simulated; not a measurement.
{"formula": "HgCd2SeS2", "space_group": "Cmc2_1", "property": "Seebeck coefficient against doping and temperature", "of": {"carriers": "electrons"}, "method": {"name": "Boltzmann equation at a constant relaxation time, on r²SCAN's bands with spin–orbit coupling and without rVV10", "program": "The DFT code and BoltzTraP2 26.3.1", "known_error": "In our tests on 18 doped crystals with gaps under 1 eV in r²SCAN, it missed 76 measured coefficients by 24 μV/K in the median, and nine in ten by under 100."}, "notes": ["BoltzTraP2 interpolated the bands from 118 k-points that symmetry leaves distinct, and misses further points near the edges by about 1 meV.", "Each mass is that of one parabolic band with as many electrons and the same conductivity or Seebeck coefficient. Those are of the electrons alone, and count the undoped crystal's own among them.", "The values without an axis are for grains of all orientations side by side.", "While one sign of carrier conducts, the coefficient depends on how the relaxation time changes with energy, and not on its length. The second set of values has scattering in proportion to the density of states, which in doped crystals missed measurements by more, nearly always falling short, and sometimes had the wrong sign.", "The highest power factor is sought among the dopings of 10¹⁷ to 10²¹ per cm³ that give the coefficient the carriers' own sign, and leave the Fermi level within 0.5 eV of the gap.", "Doping only moves the Fermi level in the static crystal's bands, which is crude at 10²¹ per cm³. Phonon drag and polarons are left out, and whether the crystal can be so doped or so heated isn't calculated.", "The remaining notes are on the crystal's structure and ground state.", "Without spin–orbit coupling, a narrow gap in r²SCAN+rVV10 of a compound of Sb, Te, Hg or Tl can be too wide as well as too narrow."], "caution": "Some of these results are doubtful; see the notes after them.", "values": {"net_doping_per_cm3": [1e+18, 1e+19, 1e+20, 1e+21], "seebeck_coefficient_microvolt_per_K": {"300 K": [-206, -69, null, null], "600 K": [-297, -129, -43, null], "900 K": [-350, -176, -64, null]}, "seebeck_coefficient_with_scattering_by_density_of_states_microvolt_per_K": {"300 K": [-154, -33, null, null], "600 K": [-236, -74, -6, null], "900 K": [-286, -111, -12, null]}, "seebeck_coefficient_by_axis_microvolt_per_K": {"a": {"300 K": [-205, -69, null, null], "600 K": [-297, -128, -42, null], "900 K": [-349, -175, -63, null]}, "b": {"300 K": [-206, -69, null, null], "600 K": [-297, -128, -42, null], "900 K": [-350, -176, -63, null]}, "c": {"300 K": [-206, -70, null, null], "600 K": [-298, -130, -43, null], "900 K": [-352, -178, -65, null]}}, "conductivity_over_relaxation_time_1e18_per_ohm_m_s": {"300 K": [0.25, 2.1, null, null], "600 K": [0.23, 2.0, 13, null], "900 K": [0.21, 1.9, 13, null]}, "conductivity_over_relaxation_time_by_axis_1e18_per_ohm_m_s": {"a": {"300 K": [0.25, 2.1, null, null], "600 K": [0.23, 2.0, 13, null], "900 K": [0.21, 1.9, 12, null]}, "b": {"300 K": [0.25, 2.1, null, null], "600 K": [0.22, 2.0, 12, null], "900 K": [0.2, 1.8, 12, null]}, "c": {"300 K": [0.26, 2.2, null, null], "600 K": [0.23, 2.1, 14, null], "900 K": [0.22, 1.9, 13, null]}}, "undoped_seebeck_coefficient_microvolt_per_K": {"600 K": -571, "900 K": -373}, "undoped_seebeck_coefficient_with_scattering_by_density_of_states_microvolt_per_K": {"600 K": -672, "900 K": -436}, "undoped_seebeck_coefficient_by_axis_microvolt_per_K": {"a": {"600 K": -559, "900 K": -371}, "b": {"600 K": -560, "900 K": -366}, "c": {"600 K": -593, "900 K": -383}}, "undoped_conductivity_over_relaxation_time_1e18_per_ohm_m_s": {"600 K": 0.0014, "900 K": 0.039}, "undoped_conductivity_over_relaxation_time_by_axis_1e18_per_ohm_m_s": {"a": {"600 K": 0.0014, "900 K": 0.039}, "b": {"600 K": 0.0014, "900 K": 0.038}, "c": {"600 K": 0.0015, "900 K": 0.04}}, "undoped_carriers_of_each_sign_per_cm3": {"600 K": 5700000000000000.0, "900 K": 1.7e+17}, "fermi_level_above_the_conduction_band_bottom_eV": {"300 K": [0.02, 0.15, null, null], "600 K": [-0.04, 0.13, 0.5, null], "900 K": [-0.12, 0.09, 0.49, null]}, "conductivity_mass_in_electron_masses": {"300 K": [0.11, 0.13, null, null], "600 K": [0.12, 0.14, 0.22, null], "900 K": [0.14, 0.15, 0.22, null]}, "seebeck_mass_in_electron_masses": {"300 K": [0.1, 0.11, null, null], "600 K": [0.11, 0.11, 0.15, null], "900 K": [0.11, 0.12, 0.16, null]}, "highest_power_factor_over_relaxation_time_1e10_W_per_m_K2_s": {"300 K": 1.2, "600 K": 3.3, "900 K": 6.1}, "doping_at_that_power_factor_per_cm3": {"300 K": 3e+18, "600 K": 9e+18, "900 K": 2e+19}, "seebeck_coefficient_at_that_power_factor_microvolt_per_K": {"300 K": -133, "600 K": -133, "900 K": -133}, "gap_of_these_bands_eV": 0.83}, "structure": {"cell": {"a": 12.623, "b": 7.278, "c": 6.87}, "sites": [["Hg", "4a", 0, 0.1774, 0], ["Cd", "8b", 0.1722, 0.3383, 0.4831], ["Se", "4a", 0, 0.1718, 0.6115], ["S", "8b", 0.1696, 0.3363, 0.114]], "relaxed_in": "r²SCAN+rVV10", "starting_structure": "a calculated one from the Alexandria database"}, "ground_state": {"method": "r²SCAN+rVV10", "program": "dft", "energy_above_hull_meV_per_atom": 29, "magnetic_order": "none"}, "notes_on_the_results": {"notes": ["The bands have a gap of 0.83 eV, against a gap of 0.86 eV without spin–orbit coupling.", "Within 0.3 eV of their bottom, the conduction bands have minima at Γ (one valley).", "The undoped values hang on the gap, and the coefficient above all on the assumption that electrons and holes have the same relaxation time. At 600 K they hold only for a perfect crystal, since a real one's defects can outnumber so few carriers. At 300 K the gap is too wide for the sums to give them.", "A null Seebeck coefficient at one doping is where the Fermi level would lie over 0.5 eV beyond the gap, which wasn't calculated."]}, "run_times": {"this_property": ["r²SCAN single point, 2 runs (12 atoms): 14 s (36 k-points) and 27 s (120 k-points) on 4 vCPUs (AMD EPYC).", "r²SCAN single point with band energies (12 atoms, 72 k-points, bands at 84 k-points): 18 s on 16 vCPUs (AMD EPYC).", "r²SCAN single point with band energies (12 atoms, 72 k-points, bands at 4 k-points): 24 s on 4 vCPUs (AMD EPYC).", "r²SCAN+SOC single point with band energies, 4 runs (12 atoms, 72 k-points): from 29 s (bands at 21 k-points) to 53 s (bands at 62 k-points) on 16 vCPUs (AMD EPYC), summing to 2.5 min.", "BoltzTraP2, band interpolation and Boltzmann transport (12 atoms, 14 bands, 118 irreducible k-points): 7 s on 4 vCPUs (AMD EPYC).", "BoltzTraP2, band interpolation and search for valleys (12 atoms, 14 bands, 118 irreducible k-points): 6 s on 4 vCPUs (AMD EPYC).", "Together these used 51 vCPU-minutes."]}}